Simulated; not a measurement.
{"formula": "Ca3(AsO4)2", "space_group": "R-3m", "property": "electric field gradients and quadrupole couplings", "method": {"name": "r²SCAN", "program": "dft", "known_error": "In our tests on 74 crystals, 83 quadrupole couplings of various elements lay typically 10% from the measured ones, and within 25% four times in five, though small ones can be far off."}, "notes": ["The gradients are for atoms at rest. Vzz is the tensor's principal value of largest size. A coupling is the size of eQVzz/h, for the isotope's tabulated quadrupole moment Q (Stone, IAEA, INDC(NDS)-0833, 2021). A site's number counts its element's sites in the structure's order.", "The remaining notes are on the crystal's structure and ground state.", "The gap in r²SCAN is typically 20 to 30% too narrow, by our tests."], "structure": {"cell": {"a": 5.479, "c": 18.813}, "sites": [["Ca", "3a", 0, 0, 0], ["Ca", "6c", 0, 0, 0.1986], ["As", "6c", 0, 0, 0.4044], ["O", "6c", 0, 0, 0.3158], ["O", "18h", 0.1649, 0.8351, 0.1003]], "relaxed_in": "r²SCAN", "starting_structure": "a guess, made by putting other elements into another crystal's structure, and relaxing or resizing it with learned potentials"}, "values": {"sites": {"Ca1": {"Vzz_1e21_V_per_m2": -5.13, "asymmetry": 0.0, "isotope": "43Ca", "quadrupole_coupling_size_MHz": 5.06, "highest_NQR_line_MHz": 1.08}, "Ca2": {"Vzz_1e21_V_per_m2": -5.47, "asymmetry": 0.0, "isotope": "43Ca", "quadrupole_coupling_size_MHz": 5.4, "highest_NQR_line_MHz": 1.16}, "As": {"Vzz_1e21_V_per_m2": -1.67, "asymmetry": 0.0, "Vzz_axis": "along c (towards a neighbouring O)", "isotope": "75As", "quadrupole_coupling_size_MHz": 12.6, "highest_NQR_line_MHz": 6.3}, "O1": {"Vzz_1e21_V_per_m2": 12.0, "asymmetry": 0.0, "isotope": "17O", "quadrupole_coupling_size_MHz": 7.41, "highest_NQR_line_MHz": 2.22}, "O2": {"Vzz_1e21_V_per_m2": 11.8, "asymmetry": 0.14, "isotope": "17O", "quadrupole_coupling_size_MHz": 7.29, "highest_NQR_line_MHz": 2.18}}}, "ground_state": {"method": "r²SCAN", "program": "dft", "energy_above_hull_meV_per_atom": 24, "magnetic_order": "none"}, "notes_on_the_results": {"notes": ["By Löwdin's projections, As's p orbital along the axis of Vzz holds 0.67 electrons, and the two across it 0.68 each on average. These counts move charge from anions to cations, so they compare only between sites with like neighbours, and to about 0.03 electron. In our tests an imbalance of under 0.2 electron followed the gradient poorly.", "The remaining notes are on the crystal's structure and ground state.", "The crystal lies 24 meV per atom above another structure of this formula, one from the Materials Project in space group R3."]}, "run_times": {"this_property": ["r²SCAN single point with electric field gradients (13 atoms, 245 k-points): 7 s on 4 vCPUs (AMD EPYC).", "r²SCAN single point (13 atoms, 245 k-points): 8 s on 4 vCPUs (AMD EPYC).", "Together these used 60 vCPU-seconds."]}}